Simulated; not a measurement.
{"film": "amorphous InGaZnO₄", "defect": "an oxygen vacancy", "method": "Plane-wave PAW DFT in VASP 6.6.1, with the potentials In_d, Ga_d_GW, Zn, O and H, at 450 eV, in a periodic amorphous cell of about 72 metal atoms, made self-consistent at the one k-point (¼, ¼, ¼). Each run begins with a rough one in PBEsol, which in a charged cell gives a BRMIX warning, as it starts from neutral atoms. Every run is a single point at a structure that r²SCAN relaxed in our DFT code, in a cell that a learned potential had quenched. A defect's structure is a minimum from a search about one site. It needn't be the lowest there, nor its charge the stable one. The cell has one defect for about 100 O, and a uniform background cancels any charge. Its O are matched to the perfect film's by the least movement, which also names any vacant site, and a distance from the defect is from the nearest of that site and its H. The O K edge is the absorption of X-rays by one O's 1s electron, in the dipole approximation, as the mean of three polarisations. The cell is made self-consistent, without spin, with a whole 1s electron or half of one taken from that O and from the cell, in the meta-GGA r²SCAN or LAK. With that density held, the empty levels are found at four special k-points. A line's energy is its level, plus the cost in total energy of the whole hole in the same functional, plus one constant for each method, which puts crystalline ZnO's highest peak at 537.6 eV, the median of seven published spectra, which span 1.1 eV. Lines are Gaussians, 1 eV wide at half height, and there are no vibrations or excitations of a second electron. Everything is for 528 to 548 eV. The edge is where the cross-section first reaches 0.25 Mb, the mean energy is weighted by it, and a peak is a maximum that stands out by 3% of the highest. An initial-state shift is the depth of r²SCAN's 1s level with no hole, less the mean in the perfect cell. For that, the levels of the half of the atoms that lie furthest from the defect are aligned with the perfect cell's. The O is the hydroxyl's, or at a vacancy the one within 4 Å whose level the vacancy changes most, up or down. It's compared with the O at the same site of the perfect film. A film's spectrum would be the mean over all its O. In, Ga and Zn count as bonded to O within 2.65, 2.35 and 2.5 Å, and to H within 2.45, 2.2 and 2.25, and H to O within 1.3.", "film's_making": "The film is modelled by 8 cubic, periodic and stoichiometric cells of 168 atoms, with no surface and no hydrogen of their own. A learned potential cooled each from a melt, at 10 K/ps from 1,900 to 700 K, at no pressure. r²SCAN relaxed the cells to zero pressure, though a cube keeps a shear stress of about 1 GPa, and aged them: it put a vacancy (neutral, and +2) or a proton at each O, or a hydride beside each metal atom, relaxed, undid that and relaxed again, and kept any form that was over 0.04 eV lower with no O–O or metal–metal bond. A wider search can still find lower ones. A sputtered or ALD film isn't made so, and its structure may differ.", "known_errors": "At three sites in r²SCAN with a whole hole, a 3×3×3 mesh in place of the four k-points changed the cross-section by 1% on average, and moved the edge and peaks by at most 0.1 eV, though a faint peak can come or go. No larger cell was tried, and no second code has repeated a spectrum.", "lab_check": "Six measured peaks of crystalline β-Ga₂O₃, In₂O₃ and Mg(OH)₂ were compared with our nearest ones. On the scale that we had fixed beforehand, from the highest peaks of ZnO and MgO, r²SCAN's with a whole hole were 1.0 eV off on average, or 30% of the peaks' spacing, which misses our bar of 15%. That matched different peaks of MgO, so after seeing the spectra we set the scale here on ZnO alone. On it the miss is 0.5 eV (15%) with a whole hole in either functional, which is no fresh test. Half a hole does as well on the oxides, but gives no separate first peak in the hydroxide. The heights weren't checked, and we found no measured spectrum of a film like these or of a defect.", "series": "O K edges: oxygen vacancies in amorphous InGaZnO₄", "cell": {"name": "cell 5, site 74", "atoms_with_no_defect": "In24 Ga24 Zn24 O96", "side_Å": 12.84, "film's_density_g/cm³": 5.84}, "charge": "0", "metals_about_the_vacant_site_in_the_perfect_film": "InZn3", "atoms_within_4_Å_of_the_defect_or_described_below,_by_their_numbers_in_this_cell,_xyz_in_Å": "the vacant site: 0.00 0.00 0.00; In 22: -0.08 -1.61 -0.17; Zn 50: -0.99 0.70 -1.34; Zn 59: 2.12 0.54 0.17; O 106: 1.15 2.18 0.61; Zn 49: -0.15 1.73 1.92; O 132: -1.50 0.35 2.24; O 127: 2.02 -1.73 -0.73; O 131: 0.13 -2.15 2.02; O 90: -2.40 1.82 -0.33; O 107: -0.04 2.29 -2.12; O 141: -2.88 -0.69 -1.14; In 10: -3.10 -0.02 0.77; O 129: 2.75 -0.45 1.74; Ga 26: -1.38 -1.43 2.82; O 138: -0.81 -2.51 -2.21; O 73: 2.91 1.36 -1.34; Ga 45: 0.93 3.24 -0.92; O 166: -1.28 0.21 -3.37; O 89: -1.96 -3.07 0.20; Ga 36: -2.58 -2.43 -1.58; O 126: 1.03 1.25 3.54; Zn 48: 3.17 -2.15 0.82", "about_this_form": ["In r²SCAN this form's highest filled level lies 0.3 to 0.7 eV under the conduction edge. "], "O": "atom 106", "is": "the most changed O within 4 Å", "neighbours_(and_how_many_O_each_metal_has)": "Ga at 1.87 Å (4 O), Zn at 1.89 Å (4 O), Zn at 1.96 Å (4 O)", "from_the_defect_Å": 2.54, "in_the_perfect_film": "Ga at 1.87 Å (4 O), Zn at 1.94 Å (5 O), Zn at 2.07 Å (4 O)", "moved_from_there_Å": 0.32, "initial-state_shift_in_r²SCAN_eV": -0.26, "of_which_the_change_from_the_perfect_film_eV": 0.31, "absorption_in_the_perfect_film": {"cross-section_in_Mb_at_every_0.5_eV_from_528_eV": {"r²SCAN, whole hole": "0.00 0.00 0.00 0.00 0.01 0.03 0.08 0.16 0.30 0.52 0.80 1.05 1.23 1.21 1.02 0.77 0.58 0.57 0.58 0.53 0.54 0.54 0.50 0.46 0.45 0.49 0.52 0.50 0.47 0.47 0.45 0.43 0.46 0.50 0.55 0.53 0.45 0.39 0.39 0.37 0.34", "r²SCAN, half a hole": "0.00 0.00 0.00 0.01 0.03 0.06 0.11 0.18 0.29 0.45 0.61 0.85 1.18 1.36 1.30 1.01 0.83 0.80 0.72 0.67 0.64 0.64 0.63 0.57 0.57 0.62 0.62 0.59 0.58 0.55 0.50 0.52 0.57 0.64 0.65 0.56 0.50 0.52 0.50 0.44 0.37", "LAK, whole hole": "0.00 0.00 0.00 0.00 0.01 0.03 0.09 0.17 0.32 0.56 0.85 1.09 1.24 1.16 0.93 0.69 0.55 0.55 0.55 0.51 0.51 0.52 0.49 0.45 0.43 0.47 0.50 0.48 0.45 0.46 0.43 0.41 0.45 0.51 0.57 0.54 0.44 0.38 0.37 0.35 0.32"}, "peaks_in_eV_(and_Mb)": {"r²SCAN, whole hole": "534.2 (1.26), 541.1 (0.52), 545.1 (0.55)", "r²SCAN, half a hole": "534.6 (1.37), 540.8 (0.63), 544.8 (0.66)", "LAK, whole hole": "534.1 (1.25), 541.0 (0.50), 545.1 (0.58)"}, "edge_eV": {"r²SCAN, whole hole": 531.84, "r²SCAN, half a hole": 531.85, "LAK, whole hole": 531.79}, "mean_energy_eV": {"r²SCAN, whole hole": 538.68, "r²SCAN, half a hole": 538.92, "LAK, whole hole": 538.63}}, "absorption_with_the_defect": {"cross-section_in_Mb_at_every_0.5_eV_from_528_eV": {"r²SCAN, whole hole": "0.00 0.00 0.00 0.00 0.00 0.01 0.05 0.11 0.23 0.48 0.82 1.04 1.01 0.96 0.95 0.85 0.67 0.54 0.54 0.56 0.60 0.64 0.58 0.51 0.47 0.45 0.47 0.48 0.51 0.55 0.56 0.52 0.46 0.42 0.45 0.48 0.43 0.36 0.35 0.38 0.42", "r²SCAN, half a hole": "0.00 0.00 0.00 0.00 0.02 0.05 0.09 0.15 0.28 0.48 0.70 0.89 0.96 1.04 1.11 1.04 0.84 0.72 0.68 0.68 0.72 0.73 0.69 0.63 0.57 0.57 0.57 0.58 0.63 0.68 0.65 0.60 0.54 0.54 0.58 0.54 0.45 0.42 0.43 0.46 0.50", "LAK, whole hole": "0.00 0.00 0.00 0.00 0.00 0.02 0.06 0.12 0.25 0.55 0.90 1.05 0.99 0.96 0.89 0.75 0.60 0.52 0.54 0.55 0.58 0.60 0.55 0.49 0.45 0.44 0.46 0.47 0.48 0.53 0.54 0.50 0.44 0.41 0.45 0.48 0.42 0.35 0.35 0.38 0.42"}, "peaks_in_eV_(and_Mb)": {"r²SCAN, whole hole": "533.6 (1.05), 538.4 (0.64), 542.8 (0.57), 545.4 (0.48)", "r²SCAN, half a hole": "535.0 (1.11), 538.2 (0.73), 542.5 (0.68), 545.0 (0.58)", "LAK, whole hole": "533.5 (1.05), 538.4 (0.61), 542.8 (0.55), 545.4 (0.48)"}, "edge_eV": {"r²SCAN, whole hole": 532.06, "r²SCAN, half a hole": 531.92, "LAK, whole hole": 532.0}, "mean_energy_eV": {"r²SCAN, whole hole": 538.83, "r²SCAN, half a hole": 539.03, "LAK, whole hole": 538.76}}, "change_from_the_perfect_film_eV": {"edge": {"r²SCAN, whole hole": 0.22, "r²SCAN, half a hole": 0.07, "LAK, whole hole": 0.2}, "mean energy": {"r²SCAN, whole hole": 0.16, "r²SCAN, half a hole": 0.11, "LAK, whole hole": 0.14}}, "run_times": ["r²SCAN ground state, with core levels and field gradients, in VASP, 2 runs (167 to 168 atoms): 502 to 1,029 s each on 16 vCPUs (AMD EPYC).", "r²SCAN single point with a core hole, and its absorption at that density, in VASP, 2 runs (167 to 168 atoms): 1,882 to 2,012 s each on 16 vCPUs (AMD EPYC, Intel Xeon).", "r²SCAN single point with half a core hole, and its absorption at that density, in VASP, 2 runs (167 to 168 atoms): 1,541 to 2,003 s each on 16 vCPUs (AMD EPYC, Intel Xeon).", "LAK single point with a core hole, and its absorption at that density, in VASP, 2 runs (167 to 168 atoms): 2,466 to 2,499 s each on 16 vCPUs (Intel Xeon).", "LAK ground state, with core levels and field gradients, in VASP, 2 runs (167 to 168 atoms): 606 to 697 s each on 16 vCPUs (AMD EPYC)."]}